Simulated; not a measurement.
{"formula": "Ni12GaGe3", "space_group": "P4/mmm", "property": "magnetic ground state among collinear orders", "method": {"name": "r²SCAN", "program": "dft", "known_error": "On metals of V to Ni other than oxides and halides in our tests, it told rightly whether a magnet has a net moment or is an antiferromagnet in 82 of 96, made strong magnets' net moments 14% too large on average, and gave moments to 13 of 22 that have no magnetic order. Its competing phases and elements may have used any of our builds. Put on one zero, their energies agreed within 0.13 meV per atom in nine of ten, but about one magnetic run in fifty ended in another state."}, "notes": ["The moments are spins alone, and a site's is that within a sphere whose radius is about 0.4 of its atom's shortest bond.", "A label such as Ni1 counts that element's sites, in the structure's order.", "Moments that are too large can reverse the polarisation's sign, as they do in iron.", "In our tests r²SCAN made most magnetic metals' net moments too large, a few by over half. A weak moment can be several times too large, and even a large one may not be real."], "caution": "Some of these results are doubtful; see the notes after them.", "values": {"magnetic_order": "ferromagnetic", "kind_of_order_is_decided_in_this_method": false, "net_moment_μB_per_formula_unit": 1.64, "magnetisation_T": 0.11, "site_moments_μB": {"Ni1": 0.35, "Ni2": 0.07, "Ni3": 0.13, "Ni4": 0.25, "Ni5": 0.08}, "spin_polarisation_at_fermi_level_percent": -72, "list_of_orders": [{"order": "parallel spins", "energy_meV_per_magnetic_atom": 0}, {"order": "spins opposed in all of the Ni4–Ni4 pairs at 10.59 Å", "energy_meV_per_magnetic_atom": 1.2}, {"order": "no moments", "energy_meV_per_magnetic_atom": 14.7}]}, "structure": {"cell": {"a": 3.534, "c": 14.139}, "sites": [["Ni", "1a", 0, 0, 0], ["Ni", "1b", 0, 0, 0.5], ["Ni", "2g", 0, 0, 0.2509], ["Ni", "4i", 0, 0.5, 0.1256], ["Ni", "4i", 0, 0.5, 0.3751], ["Ga", "1c", 0.5, 0.5, 0], ["Ge", "1d", 0.5, 0.5, 0.5], ["Ge", "2h", 0.5, 0.5, 0.249]], "relaxed_in": "r²SCAN", "starting_structure": "a calculated one from the Alexandria database"}, "ground_state": {"method": "r²SCAN", "program": "dft", "energy_above_hull_meV_per_atom": 0}, "notes_on_the_results": {"notes": ["By their coarse meshes of k-points, the list's energies can be several meV off.", "The polarisation is averaged over about 0.1 eV, and is negative since it favours the minority spin.", "The magnetic order is undecided, since the lowest states are too close to rank with confidence. One of them has opposed spins and no net moment, and the values are for another. DFT often gives a metal weak moments that the real one lacks, so this one's may not be real.", "This is the lowest state found from 15 collinear starts. The list's distances and energies, per magnetic atom, are from rougher runs with fewer k-points, on the structure relaxed from parallel spins. With the full k-points, and relaxed only where that promised a gain, the best other state lies 1.1 meV per magnetic atom higher. The atoms that count as magnetic here are 5/12 of the Ni."]}}